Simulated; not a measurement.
{"formula": "La7RhBr12", "space_group": "R-3", "property": "relaxed structure and formation energy", "method": {"name": "r²SCAN+rVV10", "program": "dft", "known_error": "On compounds with a large volume per atom in our tests, it missed measured formation enthalpies by 0.06 eV per atom and volumes by 1.7% on average. Its competing phases and elements may have used any of our builds. Put on one zero, their energies agreed within 0.13 meV per atom in nine of ten, but about one magnetic run in fifty ended in another state."}, "notes": ["A learned potential took the relaxation's first steps, and DFT finished it. No distortion of lower symmetry was looked for, except any that an order of spins or orbitals brings, so the crystal may be unstable against one.", "The hull is built from a list of measured and predicted phases of these elements, in the same method. Most of those were relaxed by a learned potential and then loosely by DFT, which in a few left the potential's cell as it was.", "In our tests the cohesive energies of 22 transition metals missed by 0.4 eV per atom on average, and a compound carries its elements' errors in proportion.", "The states at the Fermi level are averaged over about 0.1 eV.", "A label such as La1 counts that element's sites, in the structure's order.", "The formation energy is relative to double hcp La, fcc Rh and solid Br₂.", "Our list of phases has no other structure of this formula, so none was compared.", "Without a U, r²SCAN+rVV10 can turn an insulating oxide or halide with moments into a metal.", "r²SCAN+rVV10 can give a metal moments that are too large, or that the real one lacks, and can choose the wrong order."], "structure": {"cell": {"a": 15.363, "c": 10.122}, "sites": [["La", "3a", 0, 0, 0], ["La", "18f", 0.0427, 0.1655, 0.333], ["Rh", "3b", 0, 0, 0.5], ["Br", "18f", 0.0276, 0.5898, 0.1608], ["Br", "18f", 0.0497, 0.1913, 0.8506]], "relaxed_in": "r²SCAN+rVV10", "before_relaxation": {"source": "a calculated one from the Alexandria database", "space_group": "R-3", "cell": {"a": 15.604, "c": 10.991}, "sites": [["La", "3a", 0, 0, 0], ["La", "18f", 0.0382, 0.1659, 0.3525], ["Rh", "3b", 0, 0, 0.5], ["Br", "18f", 0.0237, 0.584, 0.1543], ["Br", "18f", 0.0413, 0.1693, 0.8364]]}}, "values": {"formation_energy_eV_per_atom": -1.923, "energy_above_hull_meV_per_atom": 50, "cohesive_energy_eV_per_atom": 4.58, "band_gap_eV": 0.0, "states_at_fermi_level_per_eV_per_atom": 0.43, "unenhanced_sommerfeld_coefficient_mJ_per_K2_per_mol_of_atoms": 1.01, "density_g_per_cm3": 4.9, "volume_Å3_per_atom": 34.48, "magnetic_order": "ferromagnetic", "kind_of_order_is_decided_in_this_method": true, "net_moment_μB_per_formula_unit": 1.16, "dimensions_of_bonding": 3, "is_polar": false, "nearest_neighbours_Å": {"La–Rh": 2.84, "La–Br": 3.03}, "neighbours": {"La1": "6 Br at 3.04 Å [LaBr₆ octahedron, angles 83 to 97°]", "La2": "1 Rh at 2.84 Å, 5 Br at 3.03 to 3.12 Å and 5 La (2 at 3.96, 1 at 4.07 and 2 at 4.08 Å)", "Rh": "6 La at 2.84 Å [octahedron]", "Br1": "3 La (1 at 3.03, 1 at 3.05 and 1 at 3.12 Å)", "Br2": "3 La (1 at 3.04 and 2 at 3.10 Å)"}, "lowest_mixture_of_other_formulas": [{"formula": "La2Br5", "space_group": "P2_1/m", "share_of_atoms": 0.583, "formation_energy_eV_per_atom": -2.213, "structure_is_from": "the Materials Project"}, {"formula": "La3RhBr3", "space_group": "I4_132", "share_of_atoms": 0.35, "formation_energy_eV_per_atom": -1.644, "structure_is_by_analogy": true}, {"formula": "LaBr", "space_group": "P6_3/mmc", "share_of_atoms": 0.067, "formation_energy_eV_per_atom": -1.605, "structure_is_by_analogy": true}], "energy_above_that_mixture_meV_per_atom": 50}, "notes_on_the_results": {"notes": ["Through its 6 Br, La1 shares edges with 6 La. Through its 5 Br, La2 shares edges with 2 La, and corners with 6 La (La–Br–La 79 to 176°). That count leaves out Rh."]}, "run_times": {"relaxation_and_ground_state": ["The learned potential PET-MAD, first guess at the structure, which DFT may not use (20 atoms): 12 s on 4 vCPUs (AMD EPYC).", "r²SCAN+rVV10 single point, 13 runs: from 10 s (20 atoms, 54 k-points, light settings) to 89 s (20 atoms, 162 k-points, spin-polarised) on 16 vCPUs (Intel Xeon), summing to 9.4 min.", "r²SCAN+rVV10 relaxation, 4 runs (20 atoms): from 28 s (3×3×3 k-mesh, 10 steps) to 3.9 min (162 k-points, spin-polarised, 5 steps) on 16 vCPUs (Intel Xeon), summing to 6.5 min.", "r²SCAN+rVV10 single point with band energies (20 atoms, 162 k-points, bands at 84 k-points, spin-polarised): 1.7 min on 16 vCPUs (Intel Xeon).", "Together these used 4.7 vCPU-hours."]}}